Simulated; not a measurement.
{"formula": "C7H8BrNO", "space_group": "P-1", "property": "band gap", "method": {"name": "HSE06, without phonons or spin–orbit coupling, but for the values that name the coupling", "program": "dft", "known_error": "In our tests on crystals of molecules or rare-gas atoms, HSE06's gap was 2 to 4.6 eV narrower than our G₀W₀'s and 3.8 narrower than one measured band gap, though 0.3 above one edge of absorption."}, "notes": ["Coordinates of k are in the reciprocal axes of the conventional cell."], "values": {"band_gap_eV": 4.35, "gap_type": "indirect", "valence_top_at": "zone-boundary point k = (0, 0.5, 0)", "conduction_bottom_at": "Γ", "least_direct_gap_eV": 4.4, "least_direct_gap_at": "Γ", "band_gap_with_spin_orbit_eV": 4.35}, "structure": {"cell": {"a": 7.626, "b": 8.921, "c": 11.355, "alpha": 75.5, "beta": 79.59, "gamma": 90.02}, "sites": [["C", "2i", 0.0226, 0.3221, 0.145], ["C", "2i", 0.0487, 0.1672, 0.1468], ["C", "2i", 0.0973, 0.9393, 0.8021], ["C", "2i", 0.1469, 0.6371, 0.8115], ["C", "2i", 0.195, 0.6983, 0.3894], ["C", "2i", 0.2239, 0.1171, 0.0905], ["C", "2i", 0.2431, 0.5571, 0.4555], ["C", "2i", 0.2656, 0.8857, 0.7642], ["C", "2i", 0.2851, 0.6443, 0.2019], ["C", "2i", 0.3052, 0.6988, 0.0645], ["C", "2i", 0.3171, 0.4533, 0.3898], ["C", "2i", 0.3416, 0.4996, 0.2599], ["C", "2i", 0.3672, 0.2973, 0.4557], ["C", "2i", 0.4273, 0.9926, 0.7148], ["H", "2i", 0.0355, 0.8701, 0.2147], ["H", "2i", 0.1322, 0.4074, 0.1083], ["H", "2i", 0.1743, 0.7065, 0.0374], ["H", "2i", 0.2094, 0.0815, 0.0069], ["H", "2i", 0.2223, 0.5274, 0.5556], ["H", "2i", 0.2698, 0.0175, 0.1531], ["H", "2i", 0.3242, 0.2121, 0.0651], ["H", "2i", 0.3116, 0.2067, 0.4217], ["H", "2i", 0.3167, 0.2753, 0.5549], ["H", "2i", 0.3691, 0.8152, 0.032], ["H", "2i", 0.3844, 0.6213, 0.0185], ["H", "2i", 0.4405, 0.0394, 0.6148], ["H", "2i", 0.4206, 0.0909, 0.7562], ["H", "2i", 0.4533, 0.0701, 0.269], ["H", "2i", 0.5121, 0.2875, 0.4404], ["H", "2i", 0.5132, 0.3463, 0.2211], ["O", "2i", 0.0856, 0.0927, 0.7932], ["O", "2i", 0.4123, 0.406, 0.1889], ["N", "2i", 0.2102, 0.7412, 0.2684], ["N", "2i", 0.2872, 0.7347, 0.7706], ["Br", "2i", 0.1055, 0.846, 0.479], ["Br", "2i", 0.1861, 0.4254, 0.8114]], "relaxed_in": "r²SCAN+rVV10", "starting_structure": "a measured one from the Crystallography Open Database"}, "ground_state": {"method": "r²SCAN+rVV10", "program": "dft", "energy_above_hull_meV_per_atom": 240, "band_gap_eV": 3.52, "magnetic_order": "none"}, "notes_on_the_results": {"notes": ["Spin–orbit coupling doesn't change the gap in r²SCAN on this structure, and so is taken not to change HSE06's.", "The remaining notes are on the crystal's structure and ground state.", "Its volume ends 6% smaller than in the measured structure from which it began. The calculation leaves out thermal and zero-point expansion."]}, "run_times": {"this_property": ["HSE06 single point with band energies (72 atoms, 12 k-points, bands at 6 k-points): 52 s on 32 vCPUs (Intel Xeon).", "r²SCAN single point, 2 runs (72 atoms): 14 s (60 k-points) and 18 s (18 k-points) on 16 vCPUs.", "r²SCAN single point with band energies, 3 runs (72 atoms, 18 k-points): from 20 s (bands at 15 k-points) to 75 s (bands at 79 k-points) on 16 vCPUs (Intel Xeon), summing to 2.0 min.", "r²SCAN+SOC single point with band energies (72 atoms, 18 k-points, with a search for the band edges over many further k-points): 37 s on 16 vCPUs (Intel Xeon).", "Together these used 79 vCPU-minutes.", "Of these, the runs added for a study of the band edges with spin–orbit coupling (methods run: r²SCAN, r²SCAN+SOC) used 51 vCPU-minutes.", "A calculation may also rest on runs that weren't added for it."]}}